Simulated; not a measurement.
{"what": "The passage of one Au atom through graphene with no defect, at 6% biaxial tension.", "series": ["Metals through graphene with no defect, at 6% biaxial tension (the metal changes)", "Au through graphene with no defect, under biaxial tension (the strain changes)"], "method": "Plane-wave PAW DFT in our DFT code, with a smooth cutoff about 420 eV, Gaussian smearing of 0.05 eV, a dipole correction and a search for lower electronic states at each minimum and top. Structures, and every value that names no other method, are from r²SCAN+rVV10 on a shifted 2×2 k-mesh, at its own lattice constant. The values of HSE06+rVV10, rev-vdW-DF2, RPBE are single points at those structures, and not their own minima or saddles. HSE06's rVV10 has our DFT code's own fitted damping. RPBE has no dispersion. Each value under energies includes the change that r²SCAN+rVV10 gave on a shifted 4×4 k-mesh. The periodic cell is neutral, with one guest, and the sheet free-standing, with no substrate, metal film or field. Energies are static, with no zero-point or thermal terms, and with collinear spin and no spin–orbit coupling.", "search": "The learned potential PET-MAD-S 1.6 proposed the structures: it dropped the atom on up to ten spots of each face (or of one, where they're alike) and put it at 16 random places in the sheet, all within 2.3 Å of the cell's middle, and relaxed 3 ways through, of which 1 had its minima relaxed in DFT. The minima and tops given here were then relaxed in r²SCAN+rVV10, with every atom free and the cell fixed, the tops by a climbing elastic band. The atom was also dropped on any of the usual sites that those lacked in r²SCAN+rVV10 itself. The path is the lowest over all those hops, which may be joined through copies by symmetry. Hops that looked far lower than the highest weren't climbed. No path was tried on which the atom stays behind in place of one of the sheet's, so a lower route may exist.", "lab_check": "The barriers are unchecked, as we found no measured one for a metal's passage through a known opening. Against related measurements, mostly on supported sheets or bulk crystals, r²SCAN+rVV10 missed two of our marks. Taking a top under the free atom's energy plus 0.3 eV as passable, it gave 4 of 5 reported outcomes (3 of them inferred with DFT's help), but not the only one that was blocked, Au at bilayer silica. For K on graphene it gave a binding 46% (0.46 eV) stronger, and a height just over 7% lower, than those on graphite, against marks of 25% and 7%. It met our marks on 6 bond lengths in graphene's holes (1.2% off on average; 4 are EXAFS fits of N-doped carbon powders) and on adatoms' sites and magnetism (5 of 6 right, but not Co's site).", "known_errors": "The search can miss a lower path or minimum. A second one, with other random starts and twice the effort, moved 5 of 58 random cases' barriers by over 0.1 eV: one down by 0.4 eV (53%), and four up by 8 to 14%. Another learned potential led DFT to a barrier over 0.1 eV lower in 2 of 27 (by 4 to 5%), and to such a deeper minimum in 1 of 28 (by 7% of its binding). Cells about twice as large moved 10 barriers by 0.05 eV on average (1.5% of their mean, but 45% of the smallest), and their binding energies by up to 7%, though the cases that depend most on the k-mesh weren't among them. In 4 cases VASP, on the same structures, differed by up to 0.02 eV in the barrier (at most 8%) and up to 0.13 eV in the binding energy (29% of that one).", "definitions": "A minimum counts if the guest has pulled none of the sheet's atoms from its place, or else only where no other was found. A landing is the lowest such one that an atom dropped from that side relaxed into, which can lie within the sheet, or at which the proposed paths stopped at over 0.5 Å from the middle on that side, if the way from there has the same top. A barrier is the path's top over that landing, so it leaves out the energy to get away again afterwards. The binding energy is the free atom's and the empty sheet's, less that of the deepest minimum that counts, which needn't lie on the path. A height is over the sheet's middle plane, as that lies about the atom. The solid metal is fcc Au.", "empty_sheet": {"cell": "C72", "unstrained_lattice_constant_A": 2.455, "faces_are_alike": true, "widest_straight_channel_radius_to_the_nuclei_A": 1.5, "buckling_A": 0.0, "cell_moment_muB": {"r²SCAN+rVV10": 0.0, "HSE06+rVV10": 0.0, "rev-vdW-DF2": 0.0, "RPBE": 0.0}, "work_function_of_the_upper_face_eV": 4.75}, "free_atom_moment_muB": {"r²SCAN+rVV10": 1.0, "HSE06+rVV10": 1.0, "rev-vdW-DF2": 1.0, "RPBE": 1.0}, "energies": {"barrier_from_above_eV": {"r²SCAN+rVV10": 7.7, "HSE06+rVV10": 7.65, "rev-vdW-DF2": 7.92, "RPBE": 8.51}, "binding_energy_eV": {"r²SCAN+rVV10": 0.66, "HSE06+rVV10": 0.44, "rev-vdW-DF2": 0.51, "RPBE": -0.1}, "top_over_the_free_atom_eV": {"r²SCAN+rVV10": 7.04, "HSE06+rVV10": 7.21, "rev-vdW-DF2": 7.41, "RPBE": 8.61}, "deepest_minimum_over_the_solid_metal_eV": {"r²SCAN+rVV10": 3.15}, "top_over_the_solid_metal_eV": {"r²SCAN+rVV10": 10.86}}, "agreement": {"barrier_from_above": "The 4 functionals span 0.86 eV (11% of r²SCAN+rVV10's value), and agree on the sign.", "binding_energy": "The 4 functionals span 0.76 eV (115% of r²SCAN+rVV10's value), and differ in sign.", "top_over_the_free_atom": "The 4 functionals span 1.57 eV (22% of r²SCAN+rVV10's value), and agree on the sign."}, "rates": {"about": "log₁₀ of the passages a second of an atom at the upper landing, by Arrhenius's law with an assumed, and not calculated, attempt frequency of 10¹³ per second. It leaves out getting away on the far side, and the atom's leaving by easier ways.", "at_100_C": {"r²SCAN+rVV10": -91.0, "HSE06+rVV10": -90.3, "rev-vdW-DF2": -94.0, "RPBE": -101.9, "spread_in_decades": 11.6}, "at_400_C": {"r²SCAN+rVV10": -44.6, "HSE06+rVV10": -44.3, "rev-vdW-DF2": -46.3, "RPBE": -50.7, "spread_in_decades": 6.4}}, "landing_from_above": {"height_A": 2.29, "nearest_neighbours_A": {"C": [2.23]}, "guest_hirshfeld_moment_muB": 0.72, "guest_bader_charge_e": -0.04, "largest_move_of_a_sheet_atom_A": 0.11, "cell_moment_muB": {"r²SCAN+rVV10": 1.0, "HSE06+rVV10": 1.0, "rev-vdW-DF2": 1.0, "RPBE": 1.0}, "work_function_of_the_upper_face_eV": 4.89}, "top_of_the_path": {"height_A": 0.04, "nearest_neighbours_A": {"C": [1.96, 1.96, 1.96, 1.96, 2.3, 2.3]}, "guest_hirshfeld_moment_muB": 0.0, "guest_bader_charge_e": 0.59, "sheet_bonds_opened": ["C–C from 1.50 to 3.05 Å", "C–C from 1.50 to 3.05 Å"], "largest_move_of_a_sheet_atom_A": 1.04, "cell_moment_muB": {"r²SCAN+rVV10": 0.0, "HSE06+rVV10": 0.0, "rev-vdW-DF2": 0.0, "RPBE": 0.0}, "about_the_moments": "On the finer k-mesh r²SCAN+rVV10 gives the cell 0.79 μB, so these moments, and the splitting of any levels, come partly from the coarser one.", "work_function_of_the_upper_face_eV": 5.07, "energy_of_bending_the_sheet_alone_eV": 12.24}, "path": {"about": "From above to below, in r²SCAN+rVV10, without the finer mesh. Energies count from the landing from above, and the images' include the smearing's entropy.", "steps": [{"minimum_eV": 0.0, "height_A": 2.29, "nearest_neighbours_A": {"C": [2.23]}}, {"hop": "climbed", "top_eV": 7.72, "images_height_A": [2.29, 2.29, 2.25, 1.13, 0.04, -1.03, -2.05, -2.28, -2.29], "images_eV": [0.0, 0.01, 0.4, 7.19, 7.72, 7.24, 1.11, 0.04, 0.0], "images_cell_moment_muB": [1.0, 1.0, 1.0, 1.0, 0.0, 1.0, 1.0, 1.0, 1.0]}, {"minimum_eV": 0.0, "height_A": -2.29, "nearest_neighbours_A": {"C": [2.23]}}]}, "structures": {"about": "Cartesian positions in Å, from r²SCAN+rVV10, of the guest and of 24 of the sheet's atoms about its way.", "cell": [[15.612, 0.0, 0.0], [-7.806, 13.521, 0.0], [0.0, 0.0, 14.0]], "empty": ["C 0.00 1.50 0.00", "C 1.30 0.75 0.00", "C -1.30 3.76 0.00", "C 0.00 3.00 0.00", "C 2.60 -3.00 0.00", "C 1.30 -0.75 0.00", "C 2.60 -1.50 0.00", "C 2.60 1.50 0.00", "C 3.90 0.75 0.00", "C 1.30 3.76 0.00", "C 2.60 3.00 0.00", "C 3.90 -0.75 0.00", "C -3.90 0.75 0.00", "C -2.60 -3.00 0.00", "C -1.30 -3.76 0.00", "C -3.90 -0.75 0.00", "C -2.60 -1.50 0.00", "C -2.60 1.50 0.00", "C -1.30 0.75 0.00", "C -2.60 3.00 0.00", "C 0.00 -3.00 0.00", "C 1.30 -3.76 0.00", "C -1.30 -0.75 0.00", "C 0.00 -1.50 0.00"], "landing_from_above": ["Au -1.30 -0.75 2.34", "C 0.00 1.51 0.00", "C 1.30 0.75 0.00", "C -1.30 3.76 0.00", "C 0.00 3.01 0.00", "C 2.61 -3.01 0.00", "C 1.31 -0.75 0.00", "C 2.61 -1.50 0.00", "C 2.60 1.50 0.00", "C 3.90 0.75 0.00", "C 1.30 3.76 0.00", "C 2.60 3.01 0.00", "C 3.91 -0.75 0.00", "C -3.91 0.75 0.00", "C -2.61 -3.01 0.00", "C -1.30 -3.76 0.00", "C -3.91 -0.75 0.00", "C -2.62 -1.52 0.02", "C -2.60 1.51 0.00", "C -1.30 0.78 0.02", "C -2.60 3.01 0.00", "C 0.01 -3.01 0.00", "C 1.31 -3.76 0.00", "C -1.30 -0.75 0.11", "C 0.02 -1.52 0.02"], "top_of_the_path": ["Au 0.01 0.00 0.06", "C -0.57 1.75 0.73", "C 1.78 0.38 -0.66", "C -1.47 3.86 0.21", "C -0.24 3.06 0.35", "C 2.83 -3.17 -0.20", "C 1.87 -1.08 -0.76", "C 3.00 -1.73 -0.37", "C 2.77 1.33 -0.33", "C 4.08 0.65 -0.22", "C 1.24 3.68 0.10", "C 2.57 2.92 -0.07", "C 4.16 -0.87 -0.20", "C -4.16 0.87 0.19", "C -2.57 -2.92 0.10", "C -1.24 -3.68 -0.07", "C -4.08 -0.65 0.21", "C -2.78 -1.32 0.35", "C -3.00 1.73 0.36", "C -1.88 1.09 0.79", "C -2.83 3.17 0.19", "C 0.24 -3.07 -0.33", "C 1.47 -3.86 -0.22", "C -1.80 -0.38 0.73", "C 0.56 -1.74 -0.66"]}, "run_times": ["relaxation with r²SCAN+rVV10 in our DFT code (2 atoms): 4 s on 8 vCPUs (AMD EPYC).", "starting structures, relaxed by the learned potential PET-MAD-S 1.6 (72 atoms): 51 s on 4 vCPUs (AMD EPYC).", "r²SCAN+rVV10 relaxations in our DFT code, with searches for lower electronic states, 6 runs (72 to 73 atoms): 77 to 389 s each on 16 vCPUs (AMD EPYC, Intel Xeon).", "a search for resting places and paths, by the learned potential PET-MAD-S 1.6 (73 atoms): 1,046 s on 8 vCPUs (AMD EPYC).", "r²SCAN+rVV10 climbing elastic band in our DFT code, with a search for lower electronic states at its top (73 atoms): 3,399 s on 16 vCPUs (Intel Xeon).", "single points in our DFT code, with searches for lower electronic states, by r²SCAN+rVV10, rev-vdW-DF2, RPBE, 4 runs (1 to 73 atoms): 47 to 1,378 s each on 16 vCPUs (AMD EPYC, Intel Xeon).", "HSE06+rVV10 single point in our DFT code, started from r²SCAN+rVV10's, with searches for lower electronic states, 3 runs (72 to 73 atoms): 31 to 35 s each on one H100.", "single points in our DFT code, with searches for lower electronic states, by r²SCAN+rVV10 (72 atoms): 354 s on 16 vCPUs (Intel Xeon).", "HSE06+rVV10 single point in our DFT code, started from r²SCAN+rVV10's, with searches for lower electronic states (1 atoms): 10 s on one H200.", "r²SCAN+rVV10 relaxation of the solid metal in our DFT code (1 atoms): 17 s on 8 vCPUs (AMD EPYC)."]}